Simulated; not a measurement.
{"series": "Capture at the levels of Al_Ga–Mn_Ga in wurtzite GaN", "what_changes": "the charge", "about": "These values are gathered from the members' own records, and the series may have further members that aren't given here. A pair of members is compared in the methods that have both. The methods disagree on it if two put it in opposite orders, each by more than any stated margin, and it's otherwise too close to tell if one is within that margin. Signs are counted likewise. A percentage is null where the mean size is within the margin. Agreement between methods doesn't show that they're right.", "quantities": [{"quantity": "the level above the valence band, in eV", "methods_and_checks": ["DFT, in supercells of 120 to 224 sites, with the screened hybrid HSE06, r²SCAN with 1/ε∞ of exact exchange (DD-r²SCAN), the middle-range hybrid HISS and plain r²SCAN. Each has its own band edges and its own curves, along the line between the two charges' minima. A small v is a vacancy. HSE06's levels passed their lab check, missing 55 measured ones, mostly in Si, Ge and GaN, by 0.13 eV on average (10% of the gap), while HISS's and r²SCAN's failed it. HSE06's differences within a host missed by 0.14 eV, nearly their own mean size, its only three in oxides were about 0.4 eV too shallow, and no gate oxide or silicon nitride was checked."], "members": [{"member": "(+2/+1)", "note": "Its own record has further notes.", "DD-r²SCAN": 0.52, "HISS": 0.37, "r²SCAN": 0.32}, {"member": "(+1/0)", "note": "Its own record has further notes.", "HSE06": 0.84, "DD-r²SCAN": 1.01, "HISS": 0.84, "r²SCAN": 0.76}, {"member": "(0/-1)", "HSE06": 1.61, "DD-r²SCAN": 1.75, "HISS": 1.68, "r²SCAN": 1.42}]}, {"quantity": "the mean of the two charges' relaxation energies, in eV", "methods_and_checks": ["DFT, in supercells of 120 to 224 sites, with the screened hybrid HSE06, r²SCAN with 1/ε∞ of exact exchange (DD-r²SCAN), the middle-range hybrid HISS and plain r²SCAN. Each has its own band edges and its own curves, along the line between the two charges' minima. A small v is a vacancy. These missed their lab check: 20 in HSE06, mostly in GaN, were too large by 0.17 eV on average (53% of their mean), as an offset and not a factor, though changes within a host were good to 28%."], "members": [{"member": "(+2/+1)", "note": "Its own record has further notes.", "DD-r²SCAN": 0.7, "HISS": 0.73, "r²SCAN": 0.63}, {"member": "(+1/0)", "note": "Its own record has further notes.", "HSE06": 0.66, "DD-r²SCAN": 0.65, "HISS": 0.67, "r²SCAN": 0.6}, {"member": "(0/-1)", "HSE06": 0.69, "DD-r²SCAN": 0.69, "HISS": 0.76, "r²SCAN": 0.6}]}, {"quantity": "the classical barrier to capturing an electron, in eV, where the level is in the gap and the curves give one under 2.5", "methods_and_checks": ["DFT, in supercells of 120 to 224 sites, with the screened hybrid HSE06, r²SCAN with 1/ε∞ of exact exchange (DD-r²SCAN), the middle-range hybrid HISS and plain r²SCAN. Each has its own band edges and its own curves, along the line between the two charges' minima. A small v is a vacancy. These missed their lab check: half of 16 in HSE06 were 0.12 to 2.3 eV where the measured activation energy is under 0.09, so a high one doesn't show that the real capture is slow."], "members": [{"member": "(+2/+1)", "note": "Its own record has further notes. HSE06's, DD-r²SCAN's and r²SCAN's rest on an extended curve."}, {"member": "(+1/0)", "note": "Its own record has further notes. HSE06's, DD-r²SCAN's, HISS's and r²SCAN's rest on an extended curve."}, {"member": "(0/-1)", "r²SCAN": 0.04}]}, {"quantity": "the classical barrier to capturing a hole, in eV, where the level is in the gap and the curves give one under 2.5", "methods_and_checks": ["DFT, in supercells of 120 to 224 sites, with the screened hybrid HSE06, r²SCAN with 1/ε∞ of exact exchange (DD-r²SCAN), the middle-range hybrid HISS and plain r²SCAN. Each has its own band edges and its own curves, along the line between the two charges' minima. A small v is a vacancy. These missed their lab check: half of 16 in HSE06 were 0.12 to 2.3 eV where the measured activation energy is under 0.09, so a high one doesn't show that the real capture is slow."], "members": [{"member": "(+2/+1)", "note": "Its own record has further notes.", "HSE06": 0.03, "DD-r²SCAN": 0.01, "HISS": 0.04, "r²SCAN": 0.03}, {"member": "(+1/0)", "note": "Its own record has further notes. HSE06's, DD-r²SCAN's and r²SCAN's rest on an extended curve.", "HSE06": 0.03, "DD-r²SCAN": 0.09, "HISS": 0.04, "r²SCAN": 0.02}, {"member": "(0/-1)", "note": "HSE06's, DD-r²SCAN's, HISS's and r²SCAN's rest on an extended curve."}]}]}